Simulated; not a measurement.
{"layers_of": "CHC", "formula": "C2H", "series": "Only the coverage changes.", "face": "IrAl(110)", "about": "Part of a network of reactions for the thermal atomic layer deposition of IrAl on itself. The slab was cut from the crystal at rev-vdW-DF2's lattice (a = 3.006 Å), and is 6.5 Å thick, with its lowest 50% of atoms held and Al and Ir outermost. In rev-vdW-DF2 it had the lowest surface energy, by only 1 to 3%, of 8 endings of 5 low-index faces that aren't polar, each in its smallest cell, at chemical potentials midway between those of the film's equilibria with its two neighbouring solids. In rev-vdW-DF2's tests of this slab with Cl, CO and an adatom, a finer k-mesh than the energies' moved an energy of adsorption by up to 0.04 eV (2.2%), a wider cell (where the site was the same) by 0.02 eV (1.0%), and more held layers by 0.08 eV (4.1%), where the percentages are of those energies' mean size.", "method": "Plane-wave PAW DFT in our DFT code. rev-vdW-DF2 made the structures and vibrations, from starts that learned potentials proposed, and r²SCAN+rVV10, optB88-vdW and RPBE are single points on those structures. optB88-vdW is close kin to rev-vdW-DF2, so their agreement shows little. RPBE has no dispersion, so it binds large fragments too weakly, to the slab and to each other. A star marks what is adsorbed. Energies are electronic, with no zero-point energy unless they say so. PET-MAD ran with D3 dispersion. The slab is Al32Ir32, with its lowest 32 atoms held, in a cell of 1.02 nm² by 25 Å, with a dipole correction. Its k-mesh is 2×2 shifted for structures and 3×3 for energies, which are extrapolated from a Gaussian smearing of 0.2 eV. Each energy had a search for lower electronic states. rev-vdW-DF2's also tested for a magnet, and the other methods have spin only where it found one. Each layer is the lowest that was found with every copy whole and touching the slab, and with no atom of the slab over about 1.8 Å from its site. It has to repeat with the cell, so an order that doesn't fit is missed. Copies may not come within bonding distance, of about 1.25 single bonds, except by metal, Si or B atoms, or as bare P. Nothing here tests a layer against breaking up, or against a compound of the film.", "known_errors": ["Against 9 binding energies of H, O and small molecules on Ru, Rh and Ir, derived from measurements, the mean absolute error was 0.33 eV (29% of the mean size) in rev-vdW-DF2, 0.49 (43%) in r²SCAN+rVV10, 0.33 (29%) in optB88-vdW and 0.29 (25%) in RPBE. In rev-vdW-DF2, all of them were too strong. RPBE's error is mostly that of NH₃ and two alkanes, which it binds too weakly or not at all. In rev-vdW-DF2, 7 differences between them of over 0.2 eV (0.61 on average) were 25% off, and 100% had the right sign. So rev-vdW-DF2 missed our pass mark (0.2 eV and 25%, with differences under 50% off and 85% right in sign). Trends between faces are barely tested. No measured case had a halogen, a precursor or a large ligand, or was on Mo or a compound.", "Against the 7 densest layers seen in vacuum on Ru and Rh, the mean absolute error was 0.10 of a layer (17% of the mean size) in rev-vdW-DF2, 0.14 (23%) in r²SCAN+rVV10, 0.10 (17%) in optB88-vdW and 0.08 (14%) in RPBE. Ours end where one more molecule binds by under 30 kT, partly at assumed temperatures, and Cl's and Br's were 56% and 31% too dense in rev-vdW-DF2, though slow sticking may limit the measured ones. Against 2 measured falls of binding with coverage on Ru, the mean absolute error was 0.18 eV (41% of the mean size) in rev-vdW-DF2, 0.15 (34%) in r²SCAN+rVV10, 0.18 (40%) in optB88-vdW and 0.07 (16%) in RPBE. So rev-vdW-DF2 met our pass mark (20% in the layers, and 0.2 eV and 50% in the falls). No measured case was of a large ligand, or on Mo or a compound.", "For 42 random fragments and faces, a search twice as long from another seed differed by 0.010 eV a copy on average over 216 counts (4% of their mean change with coverage), and 0.24 at worst, where no atom of the slab had moved by over 0.8 Å. Where one had, it was 0.037 eV a copy on average over 69 counts (11% of their mean change with coverage), and 0.23 at worst.", "In 54 random cases with no spin in the narrower cells, VASP's r²SCAN+rVV10 gave the changes in a copy's mean energy with coverage within 0.011 eV of this program's on average (2.4% of their mean size), and 0.05 eV at worst."], "search": "At each count the learned potential PET-MAD began 64 to 96 relaxations, of ordered and random arrangements and of changes to the lowest. Another learned potential also ranked the lowest, with short anneals. DFT relaxed up to 4 of each count, and a lower one may exist.", "reaction": "2 CH4(g) → CHC* + 3.5 H2(g)", "how_to_read": "A further copy's energy is the mean for those added since the row before. Structures have z from the clean slab's highest atom. Distances between copies leave out H. Only the last listed copy vibrates, with everything else still, and it needn't be a typical one.", "clean_face_in_rev-vdW-DF2": {"sides_Å": [[10.41, 0.0], [-3.47, 9.82]], "repeats_of_its_smallest_cell": 8, "work_function_eV": 5.22, "highest_atoms_Å": "Al 6.94 6.14 -2.25; Al 1.74 6.14 -2.25; Al 5.21 3.68 -2.25; Al 8.68 1.23 -2.25; Al 0.00 3.68 -2.25; Al 3.47 1.23 -2.25; Al 3.47 8.59 -2.25; Al -1.74 8.59 -2.25; Ir 4.34 6.14 -2.33; Ir -0.87 6.14 -2.33; Ir 2.60 3.68 -2.33; Ir 6.08 1.23 -2.33; Ir 7.81 3.68 -2.33; Ir 0.87 1.23 -2.33; Ir 0.87 8.59 -2.33; Ir 6.08 8.59 -2.33; Al 5.21 7.36 0.00; Al 0.00 7.36 0.00; Al 3.47 4.91 0.00; Al 6.94 2.45 0.00; Al -1.73 4.91 0.00; Al 1.74 2.45 0.00; Al 5.21 0.00 0.00; Al 0.00 0.00 0.00; Ir 6.08 4.91 -0.25; Ir 0.87 4.91 -0.25; Ir 4.34 2.45 -0.24; Ir 7.81 0.00 -0.24; Ir -0.87 2.45 -0.24; Ir 2.60 0.00 -0.24; Ir 2.60 7.36 -0.25; Ir -2.60 7.36 -0.25"}, "layers": [{"copies": 1, "per_nm²": 1.0, "each_further_copy_eV": {"rev-vdW-DF2": 2.89, "r²SCAN+rVV10": 3.02, "optB88-vdW": 2.96, "RPBE": 3.54, "range": "0.65 eV, 21% of their mean size (0.13 eV without RPBE)", "signs": "agree"}, "in_rev-vdW-DF2": {"copies_by_their_bonds": {"C to 2 Al and 1 Ir (×2)": 1}, "bonds_to_the_slab_Å": {"C–Al": "2.21 to 2.32", "C–Ir": "1.90 to 2.17"}, "mean_bader_charge_e": -1.1, "work_function_eV": 4.89, "largest_move_of_a_slab_atom_Å": 0.22, "the_last_copy's_wavenumbers_cm-1": "198 330 438 441 540 727 946 1376 3025", "structure_Å": "C 3.16 10.65 1.12; C 2.07 11.42 1.38; H 1.75 11.65 2.40"}}, {"copies": 2, "per_nm²": 2.0, "each_further_copy_eV": {"rev-vdW-DF2": 3.03, "r²SCAN+rVV10": 3.16, "optB88-vdW": 3.09, "RPBE": 3.71, "range": "0.68 eV, 21% of their mean size (0.13 eV without RPBE)", "signs": "agree"}, "mean_of_all_copies_eV": {"rev-vdW-DF2": 2.96, "r²SCAN+rVV10": 3.09, "optB88-vdW": 3.02, "RPBE": 3.63}, "in_rev-vdW-DF2": {"copies_by_their_bonds": {"C to 2 Al and 1 Ir (×2)": 2}, "bonds_to_the_slab_Å": {"C–Al": "2.18 to 2.32", "C–Ir": "1.91 to 2.19"}, "to_the_nearest_other_copy_Å": "3.21", "mean_bader_charge_e": -1.11, "work_function_eV": 4.64, "largest_move_of_a_slab_atom_Å": 0.27, "the_last_copy's_wavenumbers_cm-1": "237 325 446 457 535 728 928 1385 3021", "structure_Å": "C 3.10 3.20 1.13; C 2.00 3.95 1.39; H 1.63 4.14 2.40; C 4.96 5.82 1.13; C 3.89 6.61 1.38; H 3.58 6.90 2.40"}}, {"copies": 3, "per_nm²": 2.9, "each_further_copy_eV": {"rev-vdW-DF2": 3.09, "r²SCAN+rVV10": 3.23, "optB88-vdW": 3.16, "RPBE": 3.7, "range": "0.61 eV, 19% of their mean size (0.14 eV without RPBE)", "signs": "agree"}, "mean_of_all_copies_eV": {"rev-vdW-DF2": 3.0, "r²SCAN+rVV10": 3.14, "optB88-vdW": 3.07, "RPBE": 3.65}, "in_rev-vdW-DF2": {"copies_by_their_bonds": {"C to 2 Al and 1 Ir (×2)": 2, "C to 1 Al and 1 Ir; C to 1 Al and 2 Ir": 1}, "bonds_to_the_slab_Å": {"C–Al": "2.19 to 2.33", "C–Ir": "1.92 to 2.44"}, "to_the_nearest_other_copy_Å": "3.19 to 3.63", "mean_bader_charge_e": -1.02, "work_function_eV": 4.38, "largest_move_of_a_slab_atom_Å": 0.24, "the_last_copy_is_bonded": "C to 1 Al and 1 Ir; C to 1 Al and 2 Ir", "the_last_copy's_wavenumbers_cm-1": "210 248 324 385 513 638 858 1537 3148", "structure_Å": "C 3.14 3.19 1.15; C 2.04 3.93 1.39; H 1.65 4.14 2.40; C 4.98 5.79 1.16; C 3.92 6.60 1.39; H 3.60 6.90 2.39; C -1.94 9.13 1.32; C -3.01 8.45 1.66; H -3.57 8.23 2.56"}}, {"copies": 4, "per_nm²": 3.9, "each_further_copy_eV": {"rev-vdW-DF2": 3.42, "r²SCAN+rVV10": 3.5, "optB88-vdW": 3.5, "RPBE": 4.17, "range": "0.75 eV, 21% of their mean size (0.08 eV without RPBE)", "signs": "agree"}, "mean_of_all_copies_eV": {"rev-vdW-DF2": 3.11, "r²SCAN+rVV10": 3.23, "optB88-vdW": 3.18, "RPBE": 3.78}, "in_rev-vdW-DF2": {"copies_by_their_bonds": {"C to 2 Al and 1 Ir (×2)": 4}, "bonds_to_the_slab_Å": {"C–Al": "2.18 to 2.31", "C–Ir": "1.91 to 2.22"}, "to_the_nearest_other_copy_Å": "3.10 to 3.11", "mean_bader_charge_e": -1.13, "work_function_eV": 4.18, "largest_move_of_a_slab_atom_Å": 0.21, "the_last_copy's_wavenumbers_cm-1": "213 338 429 472 542 740 1019 1385 2986", "structure_Å": "C 4.94 5.71 1.15; C 3.86 6.47 1.41; H 3.54 6.70 2.44; C 3.14 3.18 1.17; C 2.01 3.90 1.40; H 1.61 4.08 2.40; C 6.72 8.25 1.17; C 5.67 9.07 1.40; H 5.36 9.40 2.40; C 0.24 9.04 1.16; C 1.32 8.27 1.43; H 1.64 8.05 2.46"}}, {"copies": 5, "per_nm²": 4.9, "each_further_copy_eV": {"rev-vdW-DF2": 3.43, "r²SCAN+rVV10": 3.71, "optB88-vdW": 3.4, "RPBE": 4.02, "range": "0.62 eV, 17% of their mean size (0.31 eV without RPBE)", "signs": "agree"}, "mean_of_all_copies_eV": {"rev-vdW-DF2": 3.17, "r²SCAN+rVV10": 3.32, "optB88-vdW": 3.22, "RPBE": 3.83}, "in_rev-vdW-DF2": {"copies_by_their_bonds": {"C to 2 Al and 1 Ir (×2)": 4, "C to 1 Al; C to 1 Al and 1 Ir": 1}, "bonds_to_the_slab_Å": {"C–Al": "2.18 to 2.35", "C–Ir": "1.93 to 2.18"}, "to_the_nearest_other_copy_Å": "3.07 to 3.26", "mean_bader_charge_e": -1.05, "work_function_eV": 4.05, "largest_move_of_a_slab_atom_Å": 0.23, "the_last_copy_is_bonded": "C to 1 Al; C to 1 Al and 1 Ir", "the_last_copy's_wavenumbers_cm-1": "109 161 341 345 474 511 615 1829 3314", "structure_Å": "C 0.22 8.94 1.19; C 1.31 8.18 1.42; H 1.64 7.92 2.44; C 1.96 4.06 1.18; C 3.04 3.28 1.42; H 3.36 3.02 2.44; C 5.01 5.78 1.17; C 3.93 6.56 1.40; H 3.62 6.84 2.42; C 6.75 0.86 1.18; C 5.68 1.65 1.41; H 5.37 1.93 2.43; C 9.00 3.21 1.49; C 8.55 4.04 2.30; H 8.20 4.56 3.17"}}, {"copies": 6, "per_nm²": 5.9, "each_further_copy_eV": {"rev-vdW-DF2": 3.43, "r²SCAN+rVV10": 3.67, "optB88-vdW": 3.39, "RPBE": 4.01, "range": "0.62 eV, 17% of their mean size (0.28 eV without RPBE)", "signs": "agree"}, "mean_of_all_copies_eV": {"rev-vdW-DF2": 3.22, "r²SCAN+rVV10": 3.38, "optB88-vdW": 3.25, "RPBE": 3.86}, "in_rev-vdW-DF2": {"copies_by_their_bonds": {"C to 2 Al and 1 Ir (×2)": 4, "C to 1 Al; C to 1 Al and 1 Ir": 2}, "bonds_to_the_slab_Å": {"C–Al": "2.19 to 2.39", "C–Ir": "1.93 to 2.18"}, "to_the_nearest_other_copy_Å": "3.10 to 3.27", "mean_bader_charge_e": -1.0, "work_function_eV": 3.89, "largest_move_of_a_slab_atom_Å": 0.21, "the_last_copy_is_bonded": "C to 1 Al; C to 1 Al and 1 Ir", "the_last_copy's_wavenumbers_cm-1": "109 148 340 347 473 513 615 1846 3317", "structure_Å": "C 0.23 8.96 1.18; C 1.32 8.18 1.41; H 1.64 7.91 2.43; C 1.97 4.05 1.18; C 3.05 3.27 1.41; H 3.37 3.01 2.43; C 5.02 5.76 1.17; C 3.95 6.55 1.39; H 3.64 6.84 2.41; C 6.76 0.85 1.17; C 5.68 1.64 1.39; H 5.38 1.93 2.41; C 7.27 8.11 1.51; C 6.83 8.92 2.34; H 6.47 9.46 3.20; C 9.01 3.20 1.51; C 8.57 4.01 2.34; H 8.20 4.55 3.20"}}, {"copies": 7, "per_nm²": 6.8, "each_further_copy_eV": {"rev-vdW-DF2": 4.5, "r²SCAN+rVV10": 4.85, "optB88-vdW": 4.44, "RPBE": 5.14, "range": "0.70 eV, 15% of their mean size (0.41 eV without RPBE)", "signs": "agree"}, "mean_of_all_copies_eV": {"rev-vdW-DF2": 3.4, "r²SCAN+rVV10": 3.59, "optB88-vdW": 3.42, "RPBE": 4.04}, "in_rev-vdW-DF2": {"copies_by_their_bonds": {"C to 2 Al and 1 Ir (×2)": 4, "C to 2 Al and 1 Ir": 2, "C to 1 Ir": 1}, "bonds_to_the_slab_Å": {"C–Al": "2.18 to 2.51", "C–Ir": "1.93 to 2.21"}, "to_the_nearest_other_copy_Å": "2.84 to 3.12", "mean_bader_charge_e": -0.9, "work_function_eV": 3.92, "largest_move_of_a_slab_atom_Å": 0.18, "the_last_copy_is_bonded": "C to 2 Al and 1 Ir (×2)", "the_last_copy's_wavenumbers_cm-1": "251 330 455 467 548 747 1018 1411 3031", "structure_Å": "C -0.21 5.35 1.48; C -1.04 5.48 2.38; H -1.80 5.65 3.12; C 7.04 0.87 1.48; C 6.64 1.61 2.38; H 6.22 2.27 3.12; C 5.76 5.13 1.75; C 5.53 5.29 2.95; H 5.30 5.46 3.98; C 1.52 8.13 1.18; C 0.43 8.90 1.41; H 0.08 9.15 2.42; C 0.26 1.65 1.18; C 1.36 0.88 1.39; H 1.70 0.64 2.41; C 6.74 8.02 1.18; C 5.63 8.73 1.43; H 5.24 8.93 2.44; C 3.36 3.24 1.18; C 2.32 4.06 1.43; H 2.01 4.36 2.44"}}, {"copies": 8, "per_nm²": 7.8, "each_further_copy_eV": {"rev-vdW-DF2": 4.3, "r²SCAN+rVV10": 4.7, "optB88-vdW": 4.14, "RPBE": 4.91, "range": "0.77 eV, 17% of their mean size (0.56 eV without RPBE)", "signs": "agree"}, "mean_of_all_copies_eV": {"rev-vdW-DF2": 3.51, "r²SCAN+rVV10": 3.73, "optB88-vdW": 3.51, "RPBE": 4.15}, "in_rev-vdW-DF2": {"copies_by_their_bonds": {"C to 2 Al and 1 Ir": 4, "C to 2 Al and 1 Ir (×2)": 3, "C to 1 Ir": 1}, "bonds_to_the_slab_Å": {"C–Al": "2.19 to 2.55", "C–Ir": "1.92 to 2.19"}, "to_the_nearest_other_copy_Å": "2.76 to 3.14", "mean_bader_charge_e": -0.79, "work_function_eV": 3.74, "largest_move_of_a_slab_atom_Å": 0.17, "the_last_copy_is_bonded": "C to 2 Al and 1 Ir", "the_last_copy's_wavenumbers_cm-1": "71 135 305 362 411 530 568 1938 3353", "structure_Å": "C 6.73 8.09 1.15; C 5.64 8.86 1.40; H 5.28 9.08 2.41; C 3.29 3.24 1.15; C 2.21 4.00 1.40; H 1.88 4.26 2.41; C 0.02 1.83 1.53; C 0.40 1.56 2.67; H 0.83 1.25 3.60; C -0.01 5.72 1.46; C -0.46 6.26 2.47; H -0.92 6.78 3.29; C 7.10 4.18 1.15; C 8.18 3.42 1.41; H 8.53 3.17 2.42; C 6.75 0.56 1.46; C 6.09 0.80 2.47; H 5.45 1.06 3.29; C -0.62 9.65 1.77; C -0.46 9.53 2.98; H -0.31 9.42 4.04; C 3.20 6.94 1.59; C 3.66 6.62 2.68; H 4.06 6.33 3.63"}}, {"copies": 9, "per_nm²": 8.8, "each_further_copy_eV": {"rev-vdW-DF2": 5.11, "r²SCAN+rVV10": 5.67, "optB88-vdW": 4.91, "RPBE": 5.78, "range": "0.87 eV, 16% of their mean size (0.76 eV without RPBE)", "signs": "agree"}, "mean_of_all_copies_eV": {"rev-vdW-DF2": 3.69, "r²SCAN+rVV10": 3.95, "optB88-vdW": 3.66, "RPBE": 4.33}, "in_rev-vdW-DF2": {"copies_by_their_bonds": {"C to 1 Ir": 3, "C to 2 Al and 1 Ir": 3, "C to 2 Al and 1 Ir (×2)": 2, "C to 1 Al; C to 2 Al and 1 Ir": 1}, "bonds_to_the_slab_Å": {"C–Al": "2.19 to 2.47", "C–Ir": "1.91 to 2.22"}, "to_the_nearest_other_copy_Å": "2.57 to 3.20", "mean_bader_charge_e": -0.7, "work_function_eV": 3.82, "largest_move_of_a_slab_atom_Å": 0.18, "the_last_copy_is_bonded": "C to 2 Al and 1 Ir", "the_last_copy's_wavenumbers_cm-1": "114 206 313 351 399 525 627 1916 3357", "structure_Å": "C 7.16 4.16 1.25; C 8.25 3.45 1.47; H 8.72 3.23 2.44; C 3.64 6.60 1.13; C 4.69 5.81 1.40; H 5.04 5.52 2.39; C 4.02 2.69 1.73; C 3.87 2.89 2.93; H 3.72 3.10 3.97; C 3.30 -0.66 1.40; C 3.88 -1.38 2.23; H 4.34 -1.97 3.00; C 5.39 9.11 1.43; C 5.81 8.86 2.56; H 6.29 8.54 3.46; C 0.16 1.92 1.45; C 0.80 1.74 2.49; H 1.44 1.50 3.33; C 0.94 5.01 1.81; C 0.99 5.06 3.04; H 1.04 5.06 4.11; C -2.35 6.98 1.68; C -2.23 6.67 2.87; H -2.06 6.39 3.89; C 6.68 0.65 1.43; C 6.28 0.86 2.57; H 5.80 1.13 3.50"}}, {"copies": 10, "per_nm²": 9.8, "each_further_copy_eV": {"rev-vdW-DF2": 5.01, "r²SCAN+rVV10": 5.26, "optB88-vdW": 5.02, "RPBE": 6.04, "range": "1.03 eV, 19% of their mean size (0.25 eV without RPBE)", "signs": "agree"}, "mean_of_all_copies_eV": {"rev-vdW-DF2": 3.82, "r²SCAN+rVV10": 4.08, "optB88-vdW": 3.8, "RPBE": 4.5}, "in_rev-vdW-DF2": {"copies_by_their_bonds": {"C to 2 Al and 1 Ir": 6, "C to 1 Ir": 2, "C to 2 Al and 1 Ir (×2)": 2}, "bonds_to_the_slab_Å": {"C–Al": "2.20 to 2.31", "C–Ir": "1.93 to 2.21"}, "to_the_nearest_other_copy_Å": "2.57 to 2.76", "mean_bader_charge_e": -0.73, "work_function_eV": 3.21, "largest_move_of_a_slab_atom_Å": 0.18, "the_last_copy_is_bonded": "C to 2 Al and 1 Ir", "the_last_copy's_wavenumbers_cm-1": "132 160 344 354 400 564 597 1934 3351", "structure_Å": "C 0.02 1.79 1.46; C 0.30 1.64 2.65; H 0.62 1.45 3.65; C -1.59 6.69 1.40; C -1.37 6.54 2.60; H -1.19 6.42 3.65; C 2.61 0.02 1.77; C 2.66 0.01 3.00; H 2.67 0.02 4.07; C 6.75 0.72 1.15; C 5.66 1.46 1.39; H 5.26 1.70 2.38; C 1.59 8.04 1.40; C 1.37 8.20 2.60; H 1.20 8.32 3.65; C 7.13 4.19 1.15; C 8.22 3.45 1.39; H 8.62 3.20 2.38; C 0.86 4.89 1.77; C 0.81 4.90 3.00; H 0.80 4.89 4.07; C 3.45 3.11 1.46; C 3.16 3.26 2.65; H 2.84 3.44 3.65; C 3.71 6.58 1.38; C 4.19 6.20 2.45; H 4.74 5.80 3.27; C 6.70 8.15 1.38; C 6.22 8.51 2.45; H 5.67 8.91 3.28"}}], "denser_layers": "With 11 copies PET-MAD's relaxations left no such layer: two copies came within bonding distance (63 starts); one of the slab's atoms left its site (1 start). DFT didn't try that count. So the last row is where the search ended, and a real layer may saturate before or after it.", "whether_the_methods_agree_on_further_copies": {"margin_eV": 0.05, "on_each_member's_sign": {"agree": 10, "disagree": 0}, "on_each_pair's_order": {"agree": 40, "disagree": 3, "too_close_to_tell": 2}}, "run_times": ["a search for a fragment's layers with the learned potential PET-MAD (97 atoms): 1,530 s on 16 vCPUs (AMD EPYC).", "anneals by molecular dynamics, and relaxations with a learned potential, and not DFT, 10 runs (67 to 94 atoms): 80 to 126 s each on one shared H100.", "relaxations with a learned potential, and not DFT, 10 runs (67 to 94 atoms): 1 to 3 s each on one shared H100.", "rev-vdW-DF2 relaxation of a slab in our DFT code, 41 runs (64 to 94 atoms): 18 to 247 s each on 16 vCPUs (AMD EPYC).", "rev-vdW-DF2 single point on a slab in our DFT code, with a search for lower electronic states, 12 runs (64 to 94 atoms): 13 to 422 s each on 16 vCPUs (AMD EPYC).", "r²SCAN+rVV10 single point on a slab in our DFT code, with a search for lower electronic states, 11 runs (64 to 94 atoms): 79 to 171 s each on 16 vCPUs (AMD EPYC, Intel Xeon).", "optB88-vdW single point on a slab in our DFT code, with a search for lower electronic states, 11 runs (64 to 94 atoms): 30 to 95 s each on 16 vCPUs (AMD EPYC, Intel Xeon).", "RPBE single point on a slab in our DFT code, with a search for lower electronic states, 11 runs (64 to 94 atoms): 19 to 47 s each on 16 vCPUs (AMD EPYC, Intel Xeon).", "rev-vdW-DF2 force constants of an adsorbate by finite differences in our DFT code, 10 runs (67 to 94 atoms): 245 to 326 s each on 16 vCPUs (AMD EPYC, Intel Xeon)."]}